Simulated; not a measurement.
{"material": "amorphous SiO₂/largely crystalline HfO₂ with an oxide layer of 75% Ti and 25% Sr", "family": "dipole layers between amorphous silica and largely crystalline hafnia", "design": {"dopant": "Ti", "codopant": "Sr", "share": 25}, "added_cations_1e14_per_cm2": {"Sr": 1.81, "Ti": 5.44}, "method": "Learned potentials made this structure. NEP89 quenched the two films, and PET-MAD relaxed them, and then, with every mass set to 25 u, melted the middle of the stack at 5000 K, held it at 3200 K for 4.5 ps, cooled it to 1400 K in 9 ps and then to 100 K, and relaxed it. r²SCAN at 500 eV (PAW, Γ point, dipole correction) then relaxed it for up to 12 steps, towards 0.12 eV/Å. Atoms tagged 0 stayed where the potentials put them, and those tagged 2 moved as one body. The undoped stacks' and crystalline oxides' values were calculated beforehand in the DFT code, with the same PAW files. A threshold shift is the vacuum step of a blank, which is the same stack with a layer of HfO₂, less this stack's.", "check_against_measurements": "This method missed its check: for six elements, differences between mean shifts were 0.32 V off, where 0.25 was allowed and predicting no change gives 0.44. That supports a large change's direction, and not its size. The other quantities are unchecked. Measured with Sr alone, in other stacks: the most negative of five caps of unknown dose (Kirsch et al., Applied Physics Letters, 2008), whose shifts were 0.25 to 0.6 V in size (Sivasubramani et al., VLSI Symposium 2007). Measured with Ti alone, in other stacks: about +0.25 V for 1 nm of its oxide (Maeng et al., Applied Physics Letters 96, 082905, 2010).", "limits": "There is no silicon channel, gate metal or fixed charge, and the layer was put at the interface by hand. The potentials have no explicit long-range electrostatics. PET-MAD's energies favour large dipoles more than r²SCAN's do, so it probably exaggerates differences between layers. The slab's free faces can set its gap. The melt's height is fixed by an assumed volume for each oxide, which the added thickness mostly repeats.", "note": "This is one small glass. Its step scatters from glass to glass by 0.6 to 1.2 V, depending on the layer, so only the mean of many is a prediction. A state's shares are as the DFT code divides it among the atoms, and another division would give other shares.", "zero_of_the_shifts": "The blank only adds HfO₂ to HfO₂, which should shift nothing, yet its vacuum step lies 0.26 ± 0.05 V from that of the stack with no layer, for an unknown cause. So the zero of these shifts is unsure by about that much, and those from the blank were mostly more negative than the measured ones.", "threshold_shift_of_all_cells_V": {"mean": -0.443, "standard_error": 0.079, "cells": 128, "mean_from_the_stack_with_no_layer": -0.178}, "r2SCAN": {"vacuum_step_hafnia_less_silica_eV": -0.378, "slab_gap_eV": 2.706, "highest_filled_state_shares": {"O": 0.95, "Si": 0.0, "Hf": 0.04, "Ti": 0.01, "Sr": 0.0}, "lowest_empty_state_shares": {"O": 0.22, "Si": 0.0, "Hf": 0.03, "Ti": 0.74, "Sr": 0.0}, "threshold_shift_V": -1.116, "largest_force_left_eV_per_angstrom": 0.075, "dopants": {"Sr": {"effective_coordination_number": 4.59, "oxygen_bond_angstrom": 2.572, "share_of_its_oxygens_on_Si": 0.44, "share_of_its_oxygens_on_Hf": 0.33}, "Ti": {"effective_coordination_number": 4.43, "oxygen_bond_angstrom": 1.881, "share_of_its_oxygens_on_Si": 0.26, "share_of_its_oxygens_on_Hf": 0.65}}, "Si_O_Si_bridges": 44, "oxygens_on_one_Si": 8, "O_O_bonds": 0}, "HSE06_on_that_structure": {"vacuum_step_hafnia_less_silica_eV": -0.377, "slab_gap_eV": 3.9}, "structure_from_the_learned_potentials": {"cell_angstrom": [10.5, 10.5, 29.0], "elements": "O Si Si O O Si Si O O Si O O Si O O O O O Si O O O O O O O O O Si O O Si O O O Si Si O O O Si O O O Si O O Si O O Si Si Si O Si O O O O Si O O Si Si Si O Si Si O O O O Hf Hf O Hf Hf O O O Hf Hf O O O O O O O O O O Hf O O O Hf Hf Hf O O O O O O Hf O Hf O O O O O O O O O Hf Hf Hf O O O Hf O O O Hf O O Hf Hf Hf O O Hf O O Hf O O Hf O Hf O Ti O Ti Ti Ti O Sr O O O O O O O O O O Sr Ti O Ti", "tags": "1000101111101001001100001010101011101111000010000101110001101010001001101211121122121222121222211212211122211212112222212111111212112122221111221111111111111111111111", "positions_angstrom": [[10.333, 0.06, 10.086], [2.773, 7.508, 6.172], [5.548, 6.995, 6.976], [3.584, 1.217, 7.917], [9.81, 8.739, 11.995], [3.217, 6.475, 8.682], [9.15, 5.069, 10.42], [4.382, 3.137, 13.0], [4.819, 9.261, 8.113], [4.628, 9.877, 11.63], [9.725, 3.919, 11.414], [2.497, 7.604, 7.771], [2.307, 10.039, 13.378], [8.548, 8.969, 6.014], [0.393, 4.509, 6.75], [0.711, 8.149, 9.878], [6.854, 7.806, 7.488], [10.115, 5.268, 9.113], [4.392, 0.081, 8.692], [3.721, 0.088, 12.764], [9.142, 8.653, 8.584], [6.147, 5.694, 6.214], [2.276, 0.732, 5.784], [8.913, 0.657, 7.551], [1.945, 0.14, 14.828], [10.33, 0.14, 5.406], [8.799, 0.525, 12.177], [8.212, 4.478, 7.458], [10.164, 10.286, 11.699], [4.796, 1.503, 5.634], [1.615, 4.103, 12.707], [2.027, 4.667, 6.704], [3.044, 6.57, 10.276], [6.242, 9.823, 11.978], [4.398, 0.307, 10.289], [0.05, 9.358, 9.004], [6.547, 3.791, 9.481], [2.554, 8.384, 13.345], [7.458, 0.253, 9.934], [4.212, 8.31, 11.495], [6.69, 4.342, 6.915], [7.545, 0.778, 5.29], [4.416, 7.71, 6.02], [2.776, 3.269, 6.294], [7.302, 0.526, 11.554], [5.593, 3.934, 8.057], [2.401, 5.958, 5.736], [9.656, 5.201, 7.566], [9.346, 6.672, 6.955], [6.619, 1.859, 12.144], [8.824, 0.057, 6.019], [5.843, 3.292, 12.288], [0.027, 7.517, 11.222], [9.256, 6.51, 11.156], [1.202, 10.078, 6.112], [2.55, 5.073, 8.192], [4.798, 6.534, 8.336], [1.268, 6.862, 11.984], [5.511, 3.631, 10.698], [6.364, 1.635, 6.047], [7.55, 5.0, 10.028], [6.475, 1.238, 7.63], [0.012, 3.922, 12.866], [3.366, 1.736, 6.401], [7.773, 1.135, 8.613], [0.888, 9.844, 7.702], [2.904, 7.196, 11.801], [8.456, 7.984, 7.28], [6.737, 3.186, 5.802], [3.629, 6.15, 12.877], [7.708, 2.632, 9.279], [1.851, 8.677, 5.518], [4.522, 3.304, 19.602], [4.544, 2.278, 23.284], [2.954, 8.399, 15.994], [8.07, 3.243, 19.459], [1.095, 8.648, 19.55], [2.793, 1.13, 23.708], [0.473, 7.877, 17.657], [3.971, 5.166, 15.187], [2.791, 10.196, 22.18], [6.296, 10.194, 22.179], [2.792, 2.026, 20.066], [4.544, 3.531, 21.702], [9.814, 9.989, 19.963], [6.296, 8.822, 23.649], [9.794, 8.82, 23.66], [8.055, 8.783, 21.697], [1.29, 10.323, 18.117], [2.791, 6.382, 23.709], [6.214, 4.661, 20.045], [4.544, 0.807, 21.893], [9.791, 4.941, 22.185], [8.043, 6.059, 21.889], [6.295, 1.129, 23.707], [6.238, 9.91, 19.951], [8.029, 8.486, 19.624], [4.543, 7.529, 23.281], [2.693, 4.4, 16.842], [1.035, 8.783, 21.697], [8.046, 3.533, 21.7], [7.976, 7.036, 18.191], [2.81, 9.971, 20.106], [4.516, 1.738, 18.164], [1.043, 0.81, 21.892], [2.79, 4.942, 22.187], [4.542, 6.056, 21.894], [1.173, 3.53, 19.537], [6.356, 2.174, 19.751], [6.295, 3.571, 23.655], [10.257, 3.002, 16.374], [8.046, 0.81, 21.889], [1.093, 0.063, 12.397], [9.872, 7.439, 19.871], [1.042, 3.532, 21.705], [2.789, 8.822, 23.649], [6.293, 6.381, 23.708], [8.046, 2.277, 23.282], [6.293, 4.943, 22.184], [6.269, 5.932, 18.474], [4.544, 8.781, 21.697], [7.941, 1.824, 17.827], [2.717, 7.476, 19.527], [6.296, 0.606, 18.285], [4.494, 4.598, 17.919], [9.963, 2.226, 19.38], [5.089, 7.694, 14.807], [8.045, 7.529, 23.28], [9.793, 4.704, 19.917], [9.789, 3.569, 23.658], [9.623, 0.63, 18.182], [1.04, 9.235, 16.22], [1.04, 7.53, 23.281], [6.194, 7.336, 19.953], [9.79, 6.377, 23.709], [9.794, 10.191, 22.182], [9.793, 1.126, 23.71], [1.041, 6.058, 21.893], [4.413, 8.447, 19.611], [7.784, 4.544, 17.951], [1.152, 5.022, 18.036], [9.84, 6.116, 18.314], [2.793, 3.572, 23.66], [1.042, 2.276, 23.287], [8.061, 9.833, 18.127], [4.837, 8.844, 16.483], [1.752, 5.945, 15.427], [3.121, 4.154, 13.78], [2.913, 0.878, 18.679], [0.617, 1.999, 15.336], [9.849, 5.152, 13.721], [6.149, 6.717, 12.558], [9.47, 5.883, 16.271], [6.679, 4.415, 13.064], [10.263, 2.558, 13.745], [0.04, 8.178, 14.867], [5.144, 7.48, 17.662], [2.091, 2.631, 17.804], [10.285, 0.415, 16.192], [4.153, 9.798, 18.071], [2.85, 4.554, 20.106], [5.979, 10.178, 16.394], [8.23, 3.89, 15.529], [0.041, 6.378, 14.972], [2.31, 3.145, 15.166], [3.418, 7.041, 14.719]]}, "structure_after_r2SCAN": {"cell_angstrom": [10.5, 10.5, 29.0], "elements": "O Si Si O O Si Si O O Si O O Si O O O O O Si O O O O O O O O O Si O O Si O O O Si Si O O O Si O O O Si O O Si O O Si Si Si O Si O O O O Si O O Si Si Si O Si Si O O O O Hf Hf O Hf Hf O O O Hf Hf O O O O O O O O O O Hf O O O Hf Hf Hf O O O O O O Hf O Hf O O O O O O O O O Hf Hf Hf O O O Hf O O O Hf O O Hf Hf Hf O O Hf O O Hf O O Hf O Hf O Ti O Ti Ti Ti O Sr O O O O O O O O O O Sr Ti O Ti", "tags": "1000101111101001001100001010101011101111000010000101110001101010001001101211121122121222121222211212211122211212112222212111111212112122221111221111111111111111111111", "positions_angstrom": [[10.33, 0.083, 10.049], [2.773, 7.508, 6.172], [5.548, 6.995, 6.976], [3.584, 1.217, 7.917], [9.807, 8.773, 11.948], [3.217, 6.475, 8.682], [9.139, 5.084, 10.405], [4.407, 3.164, 12.974], [4.828, 9.274, 8.038], [4.694, 9.899, 11.586], [9.716, 3.9, 11.343], [2.497, 7.604, 7.771], [2.355, 10.097, 13.273], [8.548, 8.969, 6.014], [0.393, 4.509, 6.75], [0.722, 8.157, 9.866], [6.854, 7.806, 7.488], [10.115, 5.268, 9.113], [4.437, 0.089, 8.654], [3.774, 0.141, 12.684], [9.142, 8.653, 8.584], [6.147, 5.694, 6.214], [2.276, 0.732, 5.784], [8.913, 0.657, 7.551], [2.01, 0.198, 14.721], [10.33, 0.14, 5.406], [8.835, 0.571, 12.169], [8.212, 4.478, 7.458], [10.18, 10.319, 11.665], [4.796, 1.503, 5.634], [1.649, 4.152, 12.558], [2.027, 4.667, 6.704], [3.022, 6.611, 10.26], [6.292, 9.848, 11.985], [4.509, 0.326, 10.24], [0.05, 9.358, 9.004], [6.552, 3.796, 9.474], [2.579, 8.444, 13.221], [7.486, 0.26, 9.938], [4.256, 8.345, 11.426], [6.69, 4.342, 6.915], [7.545, 0.778, 5.29], [4.416, 7.71, 6.02], [2.776, 3.269, 6.294], [7.336, 0.561, 11.558], [5.593, 3.934, 8.057], [2.401, 5.958, 5.736], [9.656, 5.201, 7.566], [9.346, 6.672, 6.955], [6.652, 1.896, 12.129], [8.824, 0.057, 6.019], [5.865, 3.326, 12.268], [0.028, 7.533, 11.211], [9.258, 6.525, 11.138], [1.202, 10.078, 6.112], [2.55, 5.073, 8.192], [4.798, 6.534, 8.336], [1.268, 6.889, 11.976], [5.515, 3.635, 10.681], [6.364, 1.635, 6.047], [7.548, 5.016, 9.999], [6.475, 1.238, 7.63], [0.056, 3.935, 12.76], [3.366, 1.736, 6.401], [7.773, 1.135, 8.613], [0.888, 9.844, 7.702], [2.908, 7.263, 11.772], [8.456, 7.984, 7.28], [6.737, 3.186, 5.802], [3.644, 6.196, 12.811], [7.709, 2.635, 9.261], [1.851, 8.677, 5.518], [4.524, 3.435, 19.419], [4.543, 2.423, 23.081], [2.943, 8.448, 15.852], [8.064, 3.386, 19.277], [1.102, 8.786, 19.372], [2.792, 1.274, 23.506], [0.486, 7.973, 17.491], [3.992, 5.252, 15.086], [2.79, 10.34, 21.978], [6.296, 10.339, 21.976], [2.791, 2.15, 19.886], [4.543, 3.676, 21.5], [9.819, 10.138, 19.754], [6.295, 8.966, 23.446], [9.793, 8.965, 23.458], [8.054, 8.928, 21.495], [1.283, 10.449, 17.919], [2.791, 6.527, 23.507], [6.225, 4.787, 19.848], [4.543, 0.951, 21.691], [9.79, 5.085, 21.982], [8.042, 6.204, 21.687], [6.294, 1.274, 23.504], [6.231, 10.043, 19.73], [8.029, 8.628, 19.427], [4.542, 7.673, 23.078], [2.68, 4.504, 16.701], [1.035, 8.927, 21.495], [8.045, 3.678, 21.498], [7.986, 7.173, 18.005], [2.819, 10.108, 19.904], [4.518, 1.864, 17.982], [1.042, 0.954, 21.689], [2.79, 5.087, 21.985], [4.542, 6.201, 21.692], [1.157, 3.653, 19.365], [6.369, 2.296, 19.55], [6.294, 3.715, 23.453], [10.282, 3.035, 16.253], [8.045, 0.954, 21.686], [1.136, 0.093, 12.296], [9.874, 7.581, 19.69], [1.042, 3.676, 21.502], [2.789, 8.966, 23.446], [6.293, 6.526, 23.505], [8.045, 2.421, 23.08], [6.293, 5.088, 21.982], [6.274, 6.071, 18.29], [4.544, 8.926, 21.495], [7.946, 1.977, 17.606], [2.724, 7.62, 19.33], [6.321, 0.758, 18.084], [4.486, 4.727, 17.752], [9.953, 2.365, 19.186], [5.103, 7.805, 14.652], [8.044, 7.673, 23.078], [9.783, 4.84, 19.731], [9.788, 3.713, 23.456], [9.635, 0.775, 17.982], [1.026, 9.299, 16.058], [1.039, 7.674, 23.079], [6.193, 7.464, 19.763], [9.79, 6.522, 23.507], [9.793, 10.335, 21.98], [9.793, 1.27, 23.507], [1.04, 6.202, 21.691], [4.418, 8.586, 19.415], [7.772, 4.674, 17.76], [1.132, 5.129, 17.856], [9.84, 6.252, 18.148], [2.793, 3.716, 23.457], [1.042, 2.42, 23.084], [8.076, 9.981, 17.926], [4.838, 9.003, 16.302], [1.758, 6.002, 15.277], [3.136, 4.238, 13.659], [2.913, 1.01, 18.49], [0.67, 2.042, 15.218], [9.877, 5.15, 13.609], [6.2, 6.805, 12.587], [9.474, 5.96, 16.1], [6.704, 4.46, 13.021], [10.347, 2.559, 13.616], [0.053, 8.242, 14.7], [5.178, 7.637, 17.465], [2.092, 2.742, 17.628], [10.272, 0.468, 15.985], [4.115, 9.918, 17.848], [2.846, 4.674, 19.894], [5.968, 10.348, 16.191], [8.23, 3.893, 15.427], [0.053, 6.437, 14.809], [2.318, 3.242, 15.023], [3.444, 7.095, 14.638]]}, "run_times": ["melt and quench of 2 cells with the learned potential PET-MAD, 64 runs (166 atoms): 2,059 to 6,243 s each on 4 vCPUs (AMD EPYC, Intel Xeon).", "r²SCAN relaxation, 128 runs (166 atoms): 95 to 902 s each on 16 vCPUs (AMD EPYC, Intel Xeon).", "HSE06 single point, 4 runs (166 atoms): 474 to 616 s each on 16 vCPUs (AMD EPYC)."]}